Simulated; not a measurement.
{"formula": "WO2", "space_group": "P2_1/c", "property": "relaxed structure and formation energy", "method": {"name": "r²SCAN+U (U = 3 eV on W)", "program": "dft", "known_error": "On oxides and halides with a U in our tests, it missed measured formation enthalpies by 0.03 eV per atom and volumes by 1% on average. Its competing phases and elements may have used any of our builds. Put on one zero, their energies agreed within 0.13 meV per atom in nine of ten, but about one magnetic run in fifty ended in another state."}, "notes": ["A learned potential took the relaxation's first steps, and DFT finished it. No distortion of lower symmetry was looked for, except any that an order of spins or orbitals brings, so the crystal may be unstable against one.", "The values with spin–orbit coupling rest on a further run, with no atom moved and the spins started along c. All the others leave it out.", "The hull is built from a list of measured and predicted phases of these elements, in the same method. Most of those were relaxed by a learned potential and then loosely by DFT, which in a few left the potential's cell as it was.", "The energies of the metals with a U, and of O₂, F₂ and Cl₂, each have a shift that is fitted to measured formation enthalpies.", "A label such as O1 counts that element's sites, in the structure's order.", "The formation energy is relative to W's fitted energy and O₂'s fitted energy.", "A real form can lie above another if it is made at high pressure or temperature. DFT can also misrank two forms, as r²SCAN puts rutile above anatase, and hcp Co above bcc.", "Its gap is called direct or indirect in the zone of the magnetic cell, which is twice as large as the crystal's primitive cell and folds its bands.", "The formation energy isn't corrected for spin–orbit coupling.", "The gap in r²SCAN+U may be too narrow, but a U on Mo or W can also open a gap in a crystal that is really a metal.", "The magnetic orders were compared without spin–orbit coupling, which is strong on W, and can change which is lowest.", "r²SCAN+U can choose the wrong magnetic order, or give one to a crystal that really has none.", "A U can give moments to a compound with one d electron that really has none, as it does the metal SrVO₃, and VO₂, whose ions really pair."], "caution": "Some of these results are doubtful; see the notes after them.", "structure": {"cell": {"a": 5.747, "b": 4.896, "c": 5.686, "beta": 121.09}, "sites": [["W", "4e", 0.2359, 0.0082, 0.0148], ["O", "4e", 0.1076, 0.7168, 0.7311], ["O", "4e", 0.3938, 0.1987, 0.8015]], "relaxed_in": "r²SCAN+U (U = 3 eV on W)", "before_relaxation": {"source": "a calculated one from the Open Quantum Materials Database", "space_group": "P2_1/c", "cell": {"a": 5.577, "b": 4.912, "c": 5.693, "beta": 120.45}, "sites": [["W", "4e", 0.231, 0.0065, 0.0141], ["O", "4e", 0.1114, 0.7245, 0.7306], ["O", "4e", 0.3928, 0.2033, 0.8013]]}}, "values": {"formation_energy_eV_per_atom": -1.978, "energy_above_hull_meV_per_atom": 10, "band_gap_eV": 0.8, "gap_is_direct": false, "least_direct_gap_eV": 1.04, "density_g_per_cm3": 10.46, "volume_Å3_per_atom": 11.42, "magnetic_order": "antiferromagnetic", "kind_of_order_is_decided_in_this_method": false, "net_moment_μB_per_formula_unit": 0.0, "band_gap_with_spin_orbit_eV": 0.76, "dimensions_of_bonding": 3, "is_polar": false, "nearest_neighbours_Å": {"W–O": 1.99}, "neighbours": {"W": "6 O at 1.99 to 2.09 Å and 1 W at 2.63 Å [WO₆ octahedron, angles 83 to 99°]", "O1": "3 W (1 at 1.99, 1 at 2.01 and 1 at 2.05 Å)", "O2": "3 W (1 at 2.00, 1 at 2.07 and 1 at 2.09 Å)"}, "lowest_mixture_of_other_formulas": [{"formula": "W17O47", "space_group": "P2/m", "share_of_atoms": 0.908, "formation_energy_eV_per_atom": -2.182, "structure_is_from": "the Materials Project"}, {"formula": "W", "share_of_atoms": 0.092}], "energy_above_that_mixture_meV_per_atom": 2}, "measured": ["The measured enthalpy of formation is −2.037 eV per atom, at room temperature, taken here to be of the form with space group P2_1/c (quoted by Friedrich et al., arXiv:1811.08952, 2018).", "The measured heat capacity is 18.7 J/(K·mol of atoms), at 298.15 K (quoted by the CRC Handbook of Chemistry and Physics, 2000).", "The measured standard entropy is 16.83 J/(K·mol of atoms), at 298.15 K (quoted by the CRC Handbook of Chemistry and Physics, 2000).", "A measured enthalpy of formation is usually for about 298 K, and from the elements in their standard states. It includes zero-point motion and the heat that the compound and its elements take up from 0 K, which a calculated formation energy leaves out.", "Measured: density 10.82 g/cm³ (MoO2 type, monoclinic, X-ray).", "Measured: density 10.8 g/cm³.", "Measured: density 10.82 g/cm³ (monoclinic, X-ray density).", "Measured: formation enthalpy -570 kJ/mol, or -1.97 eV/atom (298 K).", "Measured: formation enthalpy -570 kJ/mol (298 K).", "Measured: volume 11.09 Å³/atom (diffraction)."], "notes_on_the_results": {"notes": ["One compound that might be among its lowest competing phases, W₈O₂₁ (from the Materials Project, space group Pbam, with 116 atoms in its primitive cell), went uncalculated, so the energy above the hull may be too low.", "Through its 6 O, W shares edges with 2 W, and corners with 8 W (W–O–W 130 to 141°).", "The crystal lies 10 meV per atom above another structure of this formula, one from the Materials Project in space group P4_2/mnm. That structure has a formation energy of −1.988 eV per atom and 11.7 Å³ per atom, and is listed with 6 atoms in its primitive cell. On its own mesh of k-points, that structure's gap is zero in r²SCAN+U (a full calculation may find another magnetic order, and a gap that differs by about 1 eV). The Materials Project or the COD lists a sample in that space group.", "The relaxed crystal is itself among the listed phases, and the Materials Project or the COD lists a sample in its space group.", "The lowest calculated mixture of competing phases rests on the fitted energy of W, with which that metal's compounds are usually off by 0.1 eV for each of its atoms, and seldom by over 0.3. Alloys and other metal-rich compounds of W are left out in r²SCAN+U, and one of them might lower the mixture.", "The magnetic order is undecided, since a last start reached a state below the one that is given, and no other orders were tried there.", "Relaxed from the opposed order's symmetrised structure, with the net moment held at 8 μB in the primitive cell, the crystal reaches a state with parallel spins that lies 29 meV per W below the state that is given.", "Occupations of the d shells' natural orbitals, out of 1 for each spin, with U = 3 eV on W: W, majority 0.91, 0.81, 0.34, 0.32, 0.28 and minority 0.35, 0.31, 0.29, 0.20, 0.16.", "The electrons with a U may settle in several states, and this is the lowest that a search found in this cell.", "A U works against bonds between atoms of Mo or W, and favours moments in their place: in our tests with r²SCAN, it removed the pairs of MoO₂'s measured structure, and took the real La₂Mo₂O₇ from 9 to 67 meV per atom above the hull. This crystal has such bonds, so its energy above the hull is probably too high. Here such atoms have moments and lie near enough to bond, so those moments, the structure and any gap may be false."]}, "run_times": {"relaxation_and_ground_state": ["The learned potential PET-MAD, first guess at the structure, which DFT may not use (12 atoms): 15 s on 4 vCPUs (AMD EPYC).", "r²SCAN+U single point, 17 runs: from 7 s (12 atoms, 96 k-points, light settings) to 22 s (12 atoms, 96 k-points, spin-polarised, light settings) on 4 vCPUs (AMD EPYC), summing to 3.6 min.", "r²SCAN+U single point, 17 runs: from 6 s (24 atoms, 48 k-points, spin-polarised, light settings) to 24 s (12 atoms, 672 k-points, spin-polarised) on 16 vCPUs (AMD EPYC), summing to 2.9 min.", "r²SCAN+U search for the lowest filling of the orbitals, 3 runs (spin-polarised, light settings): from 19 s (24 atoms, 12 k-points) to 2.4 min (12 atoms, 3×3×3 k-mesh) on 4 vCPUs (AMD EPYC), summing to 3.8 min.", "r²SCAN+U relaxation, 6 runs: from 10 s (12 atoms, 288 k-points, 2 steps) to 29 s (12 atoms, 288 k-points, spin-polarised, 9 steps) on 16 vCPUs (AMD EPYC), summing to 2.1 min.", "r²SCAN+U single point with band energies, 4 runs (24 atoms, spin-polarised): from 9 s (48 k-points, bands at 15 k-points) to 37 s (144 k-points, bands at 149 k-points) on 16 vCPUs (AMD EPYC), summing to 83 s.", "r²SCAN+U+SOC single point with band energies (24 atoms, 48 k-points, bands at 15 k-points): 25 s on 16 vCPUs (AMD EPYC).", "Together these used 2.3 vCPU-hours."]}}